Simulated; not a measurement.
{"series": "on bare Co(0001): BL₃ dissociates at its bond to L", "what_changes": "the ligand L", "about": "These values are gathered from the members' own records, and the series may have further members that aren't given here. A pair of members is compared in the methods that have both. The methods disagree on it if two put it in opposite orders, each by more than any stated margin, and it's otherwise too close to tell if one is within that margin. Signs are counted likewise. A percentage is null where the mean size is within the margin. Agreement between methods doesn't show that they're right.", "quantities": [{"quantity": "the barrier from the lowest earlier minimum on the surface to the saddle, in eV", "methods_and_checks": ["Plane-wave PAW DFT on slabs in the DFT code, with no zero-point terms. A learned potential proposed the structures, r²SCAN+rVV10 converged them, and any other method is a single point on those. This sort of step missed our check against measurements. Against 10 barriers from the gas to the dissociation of H₂, CH₄ and NH₃ on elemental metals, derived from experiments, r²SCAN+rVV10 was off by 0.34 eV on average (55% of their mean size), and too low in 9. Of 24 differences over 0.3 eV between those cases, r²SCAN+rVV10 had the right sign in 24, and was off by 0.26 eV (35%) on average. Most of the references are for a rigid face, where ours relaxes. That of H₂ on Ru is on the way in from the gas, where ours is a later saddle. No precursor was checked. The methods' agreement is therefore also counted without them."], "members": [{"member": "Cl", "r²SCAN+rVV10": 0.03, "rev-vdW-DF2": 0.05, "RPBE": 0.07}, {"member": "H (monomer)", "r²SCAN+rVV10": 0.29, "rev-vdW-DF2": 0.3, "RPBE": 0.25}], "agreement": {"margin": 0.03, "rev-vdW-DF2 against r²SCAN+rVV10": {"on_each_member's_sign": {"agree": 1, "disagree": 0, "too_close_to_tell": 1}, "on_each_pair's_order": {"agree": 1, "disagree": 0}, "mean_difference": 0.015, "mean_absolute_difference_as_percent_of_the_mean_size": 9.4, "mean_absolute_difference_in_changes_between_members_as_percent_of_their_mean_size": 3.8}, "RPBE against r²SCAN+rVV10": {"on_each_member's_sign": {"agree": 1, "disagree": 0, "too_close_to_tell": 1}, "on_each_pair's_order": {"agree": 1, "disagree": 0}, "mean_difference": 0.0, "mean_absolute_difference_as_percent_of_the_mean_size": 25.0, "mean_absolute_difference_in_changes_between_members_as_percent_of_their_mean_size": 30.8}}}, {"quantity": "the largest rise on the whole way from the reactants to the products, any desorption included, in eV", "methods_and_checks": ["Plane-wave PAW DFT on slabs in the DFT code, with no zero-point terms. A learned potential proposed the structures, r²SCAN+rVV10 converged them, and any other method is a single point on those. This sort of step missed our check against measurements. Against 10 barriers from the gas to the dissociation of H₂, CH₄ and NH₃ on elemental metals, derived from experiments, r²SCAN+rVV10 was off by 0.34 eV on average (55% of their mean size), and too low in 9. Of 24 differences over 0.3 eV between those cases, r²SCAN+rVV10 had the right sign in 24, and was off by 0.26 eV (35%) on average. Most of the references are for a rigid face, where ours relaxes. That of H₂ on Ru is on the way in from the gas, where ours is a later saddle. No precursor was checked. The methods' agreement is therefore also counted without them."], "members": [{"member": "Cl", "r²SCAN+rVV10": 0.03, "rev-vdW-DF2": 0.05, "RPBE": 0.14}, {"member": "H (monomer)", "r²SCAN+rVV10": 0.29, "rev-vdW-DF2": 0.3, "RPBE": 0.25}], "agreement": {"margin": 0.03, "rev-vdW-DF2 against r²SCAN+rVV10": {"on_each_member's_sign": {"agree": 1, "disagree": 0, "too_close_to_tell": 1}, "on_each_pair's_order": {"agree": 1, "disagree": 0}, "mean_difference": 0.015, "mean_absolute_difference_as_percent_of_the_mean_size": 9.4, "mean_absolute_difference_in_changes_between_members_as_percent_of_their_mean_size": 3.8}, "RPBE against r²SCAN+rVV10": {"on_each_member's_sign": {"agree": 1, "disagree": 0, "too_close_to_tell": 1}, "on_each_pair's_order": {"agree": 1, "disagree": 0}, "mean_difference": 0.035, "mean_absolute_difference_as_percent_of_the_mean_size": 46.9, "mean_absolute_difference_in_changes_between_members_as_percent_of_their_mean_size": 57.7}}}, {"quantity": "the saddle's energy from the gas, in eV", "methods_and_checks": ["Plane-wave PAW DFT on slabs in the DFT code, with no zero-point terms. A learned potential proposed the structures, r²SCAN+rVV10 converged them, and any other method is a single point on those. This sort of step missed our check against measurements. Against 10 barriers from the gas to the dissociation of H₂, CH₄ and NH₃ on elemental metals, derived from experiments, r²SCAN+rVV10 was off by 0.34 eV on average (55% of their mean size), and too low in 9. Of 24 differences over 0.3 eV between those cases, r²SCAN+rVV10 had the right sign in 24, and was off by 0.26 eV (35%) on average. Most of the references are for a rigid face, where ours relaxes. That of H₂ on Ru is on the way in from the gas, where ours is a later saddle. No precursor was checked. The methods' agreement is therefore also counted without them."], "members": [{"member": "Cl", "r²SCAN+rVV10": -1.42, "rev-vdW-DF2": -1.2, "RPBE": 0.14}, {"member": "H (monomer)", "r²SCAN+rVV10": -2.12, "rev-vdW-DF2": -1.98, "RPBE": -1.38}], "agreement": {"margin": 0.03, "rev-vdW-DF2 against r²SCAN+rVV10": {"on_each_member's_sign": {"agree": 2, "disagree": 0}, "on_each_pair's_order": {"agree": 1, "disagree": 0}, "mean_difference": 0.18, "mean_absolute_difference_as_percent_of_the_mean_size": 10.2, "mean_absolute_difference_in_changes_between_members_as_percent_of_their_mean_size": 11.4}, "RPBE against r²SCAN+rVV10": {"on_each_member's_sign": {"agree": 1, "disagree": 1}, "on_each_pair's_order": {"agree": 1, "disagree": 0}, "mean_difference": 1.15, "mean_absolute_difference_as_percent_of_the_mean_size": 65.0, "mean_absolute_difference_in_changes_between_members_as_percent_of_their_mean_size": 117.1}}}, {"quantity": "the adsorption energy, in eV", "methods_and_checks": ["Plane-wave PAW DFT on slabs in the DFT code, with no zero-point terms. A learned potential proposed the structures, r²SCAN+rVV10 converged them, and any other method is a single point on those. This sort of step missed our check against measurements. Against 10 barriers from the gas to the dissociation of H₂, CH₄ and NH₃ on elemental metals, derived from experiments, r²SCAN+rVV10 was off by 0.34 eV on average (55% of their mean size), and too low in 9. Of 24 differences over 0.3 eV between those cases, r²SCAN+rVV10 had the right sign in 24, and was off by 0.26 eV (35%) on average. Most of the references are for a rigid face, where ours relaxes. That of H₂ on Ru is on the way in from the gas, where ours is a later saddle. No precursor was checked. The methods' agreement is therefore also counted without them."], "members": [{"member": "Cl", "r²SCAN+rVV10": -1.45, "rev-vdW-DF2": -1.25, "RPBE": 0.06}, {"member": "H (monomer)", "r²SCAN+rVV10": -2.41, "rev-vdW-DF2": -2.28, "RPBE": -1.63}], "agreement": {"margin": 0.03, "rev-vdW-DF2 against r²SCAN+rVV10": {"on_each_member's_sign": {"agree": 2, "disagree": 0}, "on_each_pair's_order": {"agree": 1, "disagree": 0}, "mean_difference": 0.165, "mean_absolute_difference_as_percent_of_the_mean_size": 8.5, "mean_absolute_difference_in_changes_between_members_as_percent_of_their_mean_size": 7.3}, "RPBE against r²SCAN+rVV10": {"on_each_member's_sign": {"agree": 1, "disagree": 1}, "on_each_pair's_order": {"agree": 1, "disagree": 0}, "mean_difference": 1.15, "mean_absolute_difference_as_percent_of_the_mean_size": 59.3, "mean_absolute_difference_in_changes_between_members_as_percent_of_their_mean_size": 76.0}}}, {"quantity": "the reaction energy, in eV", "methods_and_checks": ["Plane-wave PAW DFT on slabs in the DFT code, with no zero-point terms. A learned potential proposed the structures, r²SCAN+rVV10 converged them, and any other method is a single point on those. This sort of step missed our check against measurements. Against 10 barriers from the gas to the dissociation of H₂, CH₄ and NH₃ on elemental metals, derived from experiments, r²SCAN+rVV10 was off by 0.34 eV on average (55% of their mean size), and too low in 9. Of 24 differences over 0.3 eV between those cases, r²SCAN+rVV10 had the right sign in 24, and was off by 0.26 eV (35%) on average. Most of the references are for a rigid face, where ours relaxes. That of H₂ on Ru is on the way in from the gas, where ours is a later saddle. No precursor was checked. The methods' agreement is therefore also counted without them."], "members": [{"member": "Cl", "r²SCAN+rVV10": -2.07, "rev-vdW-DF2": -1.75, "RPBE": -0.4}, {"member": "H (monomer)", "r²SCAN+rVV10": -2.4, "rev-vdW-DF2": -2.23, "RPBE": -1.62}], "agreement": {"margin": 0.03, "rev-vdW-DF2 against r²SCAN+rVV10": {"on_each_member's_sign": {"agree": 2, "disagree": 0}, "on_each_pair's_order": {"agree": 1, "disagree": 0}, "mean_difference": 0.245, "mean_absolute_difference_as_percent_of_the_mean_size": 11.0, "mean_absolute_difference_in_changes_between_members_as_percent_of_their_mean_size": 45.5}, "RPBE against r²SCAN+rVV10": {"on_each_member's_sign": {"agree": 2, "disagree": 0}, "on_each_pair's_order": {"agree": 1, "disagree": 0}, "mean_difference": 1.22, "mean_absolute_difference_as_percent_of_the_mean_size": 54.8, "mean_absolute_difference_in_changes_between_members_as_percent_of_their_mean_size": 269.7}}}]}